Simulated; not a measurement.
{"formula": "ScVO4", "space_group": "I4_1/a", "property": "point defect", "of": {"defect": "interstitial O"}, "method": {"name": "r²SCAN supercell at one k-point, searched from several starting structures in PBEsol, corrected for its size, and set against HSE06's band edges", "program": "VASP 6.6.1, with our DFT code for the band edges and the permittivity, and pydefect 0.10.1 for the correction", "known_error": "This sort of defect wasn't checked systematically, but donors' levels deeper than 0.1 eV were 0.4 eV from measured ones on average, and anion vacancies' 0.6 eV; formation energies were 0.5 eV off for Schottky and Frenkel pairs, nearly all in halides, and a like calculation of neutral oxygen vacancies was 0.8 eV off."}, "notes": ["Charges from +2 to −2 were calculated, in a supercell of 96 atoms whose images lie 9.7 Å apart. There, at one mean-value k-point, away from Γ, VASP relaxed 16 defect structures with PBEsol, and then, with r²SCAN, the best at each charge that the defect held. A relaxation stops, often at its first step in the second functional, once it is predicted to gain under 4 meV more in the first or 8 meV in the second, and that gain is counted. One that runs out of steps may have up to 50 meV left. The size correction (after Kumagai and Oba) uses a static permittivity of 16 to 25 by axis.", "O₂ is taken as no richer than at 1000 K and 1 bar, and all else is at 0 K.", "Each charge's spin was chosen in PBEsol, at a k-point that splits degenerate levels, so a higher one may be the true one. Only its likeliest places were calculated, so a lower one may have been missed. Only the nearest neighbours are listed, so longer bonds may be left out. In such a compound of V, HSE06's gap may be too wide as well as too narrow, and the levels' depths err with it. The edges' error also passes into the formation energies of charged states, and of those with a shallow or localised carrier.", "The remaining notes are on the crystal's structure and ground state.", "In our tests on thirteen oxides of pentavalent V, the gap in r²SCAN was from 13% narrower than the measured one to 30% wider, and more often wider."], "structure": {"origin_choice": 2, "cell": {"a": 4.851, "c": 10.621}, "sites": [["Sc", "4a", 0, 0.25, 0.125], ["V", "4b", 0, 0.25, 0.625], ["O", "16f", 0.1617, 0.0111, 0.2928]], "relaxed_in": "r²SCAN", "starting_structure": "a calculated one from the Open Quantum Materials Database"}, "values": {"host_band_gap_eV": 3.98, "stable_charges": [2, 1, 0, -2], "transition_levels": [{"charges": "+2/+1", "above_valence_band_eV": 0.79, "below_conduction_band_eV": 3.19}, {"charges": "+1/0", "above_valence_band_eV": 1.23, "below_conduction_band_eV": 2.75}, {"charges": "0/-2", "above_valence_band_eV": 2.56, "below_conduction_band_eV": 1.42}], "formation_energy_with_fermi_level_at_valence_band_top_eV": {"+2": 1.19, "+1": 1.98, "0": 3.21, "-1": 6.16, "-2": 8.34}, "formation_energy_with_fermi_level_in_mid_gap_eV": 3.21, "growth_for_these_energies": {"favours_the_defect": "most", "chemical_potentials_from_elements_at_0_K_eV": {"O": -1.1}, "in_equilibrium_with": ["O₂ gas at 1000 K and 1 bar"]}, "opposite_growth": {"chemical_potentials_from_elements_at_0_K_eV": {"O": -2.24}, "in_equilibrium_with": ["solid Sc₂O₃ from the Materials Project", "solid V₅O₉"], "adds_to_formation_energy_eV": 1.14}, "unpaired_electrons": {"+2": 0, "+1": 1, "0": 0, "-2": 0}, "capture_of_a_carrier": {"charge_before": -2, "captures": "hole", "zero_phonon_line_eV": 2.19, "relaxation_energy_eV": 1.17, "mean_phonon_energy_meV": 40, "huang_rhys_factor": 29.3, "classical_barrier_to_nonradiative_capture_eV": 0.22, "emission_peak_if_radiative_eV": 1.02, "emission_width_at_300_K_eV": 0.63}}, "ground_state": {"method": "r²SCAN", "program": "our DFT code", "energy_above_hull_meV_per_atom": 24, "magnetic_order": "none"}, "notes_on_the_results": {"notes": ["Aligned by the mean electrostatic potential, HSE06's valence-band top lies 0.66 eV below r²SCAN's, and its conduction-band bottom 0.58 eV above r²SCAN's, whose gap is 2.74 eV with the supercell's settings. Unless it is said below, a deep level stays put while those edges move, so its depth changes by that edge's shift.", "The level (0/−2) takes more than one electron at once (negative U), and there the charge −1 lies 0.38 eV higher.", "At a charge of −2, it has 2 V at 1.92 to 1.97 Å, 1 Sc at 2.15 Å and 3 O at 2.22 to 2.29 Å. At a charge of 0, it has 1 O at 1.45 Å, and one O atom has moved 0.8 Å away from it. At a charge of +1, with one unpaired electron and 65% of the atoms' spin on two O, it has 1 O at 1.34 Å, and one O atom has moved 0.8 Å away from it. At a charge of +2, it has 2 O at 1.39 to 1.55 Å.", "From its element at 0 K, whatever else that would form, it costs 1.10 eV less.", "At a charge of −2 the defect can capture a hole from the valence-band top, which frees 2.19 eV. The atoms then move, by 3.8 amu^½ Å in mass-weighted distance, and give 1.17 eV to phonons, so the emission peaks at 1.02 eV. Of that relaxation, 0.22 eV is the correction for the cell's size, mostly for the ions' polarisation beyond it. The motion and its forces are only those within the cell. By the forces that set off that motion, the phonons' mean energy is 40 meV, and so the Huang–Rhys factor is 29. That makes the band 0.51 eV wide at half its height in the cold, and 0.63 eV at 300 K. The two states' parabolas cross 0.22 eV up, which is the classical barrier to capture without light. Any error in HSE06's gap passes into these energies. This capture is at the level (−1/−2), 2.19 eV above the valence-band top and 1.79 eV below the conduction-band bottom. That isn't among the levels above, since the state at a charge of −1 misses being stable by 0.38 eV where it comes nearest. In that state, with one unpaired electron and 83% of the atoms' spin on two O, it has 2 V at 1.91 to 2.03 Å, 3 O at 1.92 to 2.33 Å and 1 Sc at 2.14 Å. Stiff modes rule the phonons' mean energy, so the Huang–Rhys factor is a lower bound. The hole is taken from its band's edge, though by this method it first traps itself in this crystal, by perhaps 0.25 eV, which would lower the zero-phonon line by as much. In our tests in GaN, this method's emission peaks were 0.15 to 0.9 eV too low.", "The remaining notes are on the crystal's structure and ground state.", "The crystal lies 24 meV per atom above another structure of this formula, a measured one (COD 4501809) in space group I4_1/amd."]}, "run_times": {"this_property": ["Our DFT code, r²SCAN single point (12 atoms, 75 k-points): 4 s on 4 vCPUs (AMD EPYC).", "Our DFT code, HSE06 single point with band energies (12 atoms, 75 k-points, bands at 1 k-point): 24 s on 16 vCPUs (AMD EPYC).", "Our DFT code, r²SCAN single point with band energies (12 atoms, 147 k-points, bands at 4 k-points): 6 s on 4 vCPUs (AMD EPYC).", "Our DFT code, r²SCAN DFPT Γ-point phonons, permittivity and Born charges with their ground state (12 atoms, 128 k-points, further k-points of its own for the field's response): 15 s on 16 vCPUs (AMD EPYC).", "pydefect, finite-size charge corrections, 24 runs: 2 to 5 s each on 4 vCPUs, summing to 75 s.", "Its runs, timed or not, include those on the perfect crystal, and any on an element, but not those behind its hull of competing phases."]}}